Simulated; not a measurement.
{"title": "AsH₃(g) → AsH₂* + H*, at two bonded surface atoms (bare Ga and bare P) on GaP(110)", "sort": "dissociative adsorption", "process": "epitaxy on GaP from the vapour, or its doping, pretreatment or contamination", "equation": "AsH₃(g) → AsH₂* + H*", "surface": "GaP(110): unreconstructed, and the face of cleavage rather than the usual one of growth. It is clean. The site is two bonded surface atoms (Ga and P), which are bare. In the equation, * marks a group on the surface.", "molecules": ["arsine"], "series": [{"series": "dissociative adsorption, as the crystal changes (reaction: AsH₃(g) → AsH₂* + H*; face: (110); cover of the other sites: none; site: two bonded surface atoms)", "what_changes": "the crystal", "here": "GaP, at two bonded surface atoms (bare Ga and bare P)"}, {"series": "dissociative adsorption, as the face changes (reaction: AsH₃(g) → AsH₂* + H*; crystal: GaP; cover of the other sites: none)", "what_changes": "the face", "here": "(110), at two bonded surface atoms (bare Ga and bare P)"}, {"series": "dissociative adsorption, as the reaction changes (crystal: GaP; face: (110); cover of the other sites: none; at two bonded surface atoms (bare Ga and bare P))", "what_changes": "the reaction", "here": "AsH₃(g) → AsH₂* + H*"}], "method": {"slab": "The slab has 5 atomic layers, and was built at the bulk's r²SCAN+rVV10 lattice constants. Its lowest layer is held, as is the underside's ending of H. The top's reconstruction and cover were chosen, and weren't tested against others. For this record DFT relaxed all but the 24 held atoms of the slab's 72 (Ga₃₀P₃₀H₁₂), in a periodic cell of 11.53 by 10.87 Å at 90° (1.25 nm²) that is 25 Å high. Any DFT that went into making the slab beforehand, as for its lattice constants, was done in our DFT code, another plane-wave PAW code.", "dft": "Plane-wave PAW DFT in VASP 6.6.1, with a cutoff of 500 eV, a 2×2 mesh of k-points shifted from Γ by 0.5 and 0.5 of a step, Gaussian smearing of 0.02 eV and a dipole correction. Each gas is one molecule in a box, at the same cutoff. The PAW datasets are VASP's As_d, Ga_d, H_GW and P_h, whose projectors are applied in real space on slabs. Structures were converged on r²SCAN+rVV10's own forces, to 0.03 eV/Å unless a doubt says otherwise, by our optimiser, in which a learned potential only chooses the next point. Each energy is then a single point from a fresh start, with its total moment held at a whole number. Where a closed shell on a slab had orbitals that polarise easily, or a narrow gap, a start with opposed moments was tried too, and a triplet if that won, if the gap was narrow or, in r²SCAN+rVV10, if one atom had filled and empty levels close together. A molecule with a small gap was tried at other total moments. Other methods began from r²SCAN+rVV10's moments, and on a slab kept an open shell's total. The lowest state is given, and that search can miss a lower one. The values in HSE06-D3(BJ), rev-vdW-DF2 and RPBE are such single points on r²SCAN+rVV10's structures, and not those methods' own minima or saddles. RPBE has no dispersion term, so can put a state that dispersion binds, as it does a large adsorbed molecule, far too high. Short launches in RPBE start each run, seed its spins, and print the charges of r²SCAN+rVV10's orbitals, which they then hold still. Their energies and forces, of which VASP can warn, aren't used.", "search": "Paths were searched with the potential PET-MAD (PET-MAD-S 1.6, learned from r²SCAN without spin), with D3(BJ) added. From 2 choices of reacting atoms it relaxed 102 poses with the bonds half made, tried to climb from 16 of them to saddles, and drove the bonds from 10 other starts, and found 14 paths, repeats included. The choices were of these sorts: AsH₂ goes to the Ga atom and H to the P atom; AsH₂ goes to the P atom and H to the Ga atom. 5 of the lowest paths were then tried in DFT. The record gives one that runs downhill from the gas if there is one, and otherwise the lowest, preferring those without side reactions. Each saddle has a negative curvature in DFT, and was followed down on both sides. A lower path, or another reaction altogether, may exist. Any barrier between the gas and the path's start wasn't searched for in DFT.", "zero_point_terms": "They are harmonic, from the vibrations of 10 atoms at and around the reacting bonds, with all the others held. Each is for r²SCAN+rVV10's own states, and needn't suit a method whose value is between others. DFT's are from central differences of 0.03 Å, which soften the turning of an X–H, so that a free H₂'s or HF's reads up to about 200i cm⁻¹. "}, "known_errors": ["This sort of step missed our check against measurements. Against 3 measured activation energies of hydrides' and HCl's sticking on Si(001) and Ge(001), with zero-point terms added and the lowest of our mechanisms for each, r²SCAN+rVV10 was off by 0.33 eV on average (98% of their mean size), and too low in each. On the same structures the error was 0.26 eV (77%) in HSE06-D3(BJ), 0.21 eV (62%) in rev-vdW-DF2, 0.19 eV (57%) in RPBE. An apparent activation energy of sticking is only a rough measure of the saddle's energy from the gas. These checks, and any counts of repeated searches, are from calculations in our DFT code, another code. On our DFT code's structures for 81 cases, VASP's barriers and energies differed from that code's by a mean 0.016 eV in r²SCAN+rVV10 (1.4% of their mean size), by 0.009 eV or less in HSE06-D3(BJ) and RPBE (under 1%), and by 0.031 eV in rev-vdW-DF2 (3%). In the 38 quickest of 64 cases that were repeated whole, r²SCAN+rVV10's values differed by a median 0.013 eV (1%). But three of those searches ended with another path or site, and had values up to fourfold, or 1.5 eV, apart.", "In 94 random steps of this kind, a second search with two to four times the tries found a path more than 0.1 eV lower, or one with no barrier, in 6, where barriers averaged 1.0 eV. Six slower ones hadn't ended, and neither search can find a mechanism that wasn't among its routes.", "In our DFT code, a finer k-mesh moved barriers and reaction energies by under 0.01 eV on average (under 1%), and by 0.17 eV at most.", "Energies are electronic ones, extrapolated to no smearing, with no zero-point, thermal or entropy terms and no spin–orbit coupling. They hold for this slab and coverage, and the slab's size wasn't varied for this case."], "reacting_bonds": {"site_and_mechanism": "AsH₂ goes to the Ga atom and H to the P atom", "bonds_to_form": ["As73–Ga5", "H74–P2"], "bonds_to_break": ["As73–H74"]}, "outcome": "One saddle was found on the path.", "values": [{"quantity": "barrier", "definition": "The energy of the saddle less that of the path's start.", "eV": {"r²SCAN+rVV10": 1.08, "HSE06-D3(BJ)": 1.15, "rev-vdW-DF2": 1.04, "RPBE": 1.05}, "agreement": "The slab's 3 methods with dispersion span 0.11 eV, or 10% of r²SCAN+rVV10's value.", "zero_point_term_to_add_eV": {"r²SCAN+rVV10": -0.1}}, {"quantity": "saddle's energy from the gas", "definition": "The energy of the saddle less that of the reactants apart. It's negative where the saddle lies below the gas's level.", "eV": {"r²SCAN+rVV10": 0.36, "HSE06-D3(BJ)": 0.26, "rev-vdW-DF2": 0.44, "RPBE": 0.96}, "agreement": "The slab's 3 methods with dispersion agree on the sign, and span 0.18 eV, or 50% of r²SCAN+rVV10's value. RPBE, without dispersion, has the same sign as r²SCAN+rVV10.", "zero_point_term_to_add_eV": {"r²SCAN+rVV10": -0.04}}, {"quantity": "reverse barrier", "definition": "The energy of the saddle less that of the path's end.", "eV": {"r²SCAN+rVV10": 1.39, "HSE06-D3(BJ)": 1.44, "rev-vdW-DF2": 1.35, "RPBE": 1.35}, "agreement": "The slab's 3 methods with dispersion span 0.09 eV, or 6% of r²SCAN+rVV10's value.", "zero_point_term_to_add_eV": {"r²SCAN+rVV10": -0.09}}, {"quantity": "adsorption energy", "definition": "The energy of the path's start less that of the reactants apart. It's negative where the gas binds, before it reacts. Only places near the reacting sites were searched.", "eV": {"r²SCAN+rVV10": -0.72, "HSE06-D3(BJ)": -0.89, "rev-vdW-DF2": -0.59, "RPBE": -0.1}, "agreement": "The slab's 3 methods with dispersion agree on the sign, and span 0.30 eV, or 42% of r²SCAN+rVV10's value. RPBE, without dispersion, has the same sign as r²SCAN+rVV10.", "zero_point_term_to_add_eV": {"r²SCAN+rVV10": 0.06}}, {"quantity": "reaction energy", "definition": "The energy of the path's end less that of the reactants apart. It's negative where the step releases energy. The product is the minimum in which this path ends, and may not be the lowest.", "eV": {"r²SCAN+rVV10": -1.03, "HSE06-D3(BJ)": -1.18, "rev-vdW-DF2": -0.9, "RPBE": -0.39}, "agreement": "The slab's 3 methods with dispersion agree on the sign, and span 0.28 eV, or 27% of r²SCAN+rVV10's value. RPBE, without dispersion, has the same sign as r²SCAN+rVV10.", "zero_point_term_to_add_eV": {"r²SCAN+rVV10": 0.05}}], "rate_constants": {"about": "log₁₀ of rates in s⁻¹ over one saddle at one site, by harmonic transition-state theory. Each takes its method's energies, and r²SCAN+rVV10's quantum vibrations of the atoms that the zero-point terms cover, with those under 50 cm⁻¹ raised to that. The spread is that of the methods with dispersion. It isn't the whole error, since tunnelling, other paths, anharmonic motion and the other atoms' entropy are left out. None is given where a barrier is too low for the theory, or from a molecule that the method binds by under 3kT. They haven't been checked against measurements, and aren't rates of growth or etching.", "tables": [{"of": "From the gas over the saddle. It's for a free site and an ideal gas at 1 Torr, and holds while adsorbed molecules mostly desorb again. None is given where they would mostly fill the site.", "rates": [{"celsius": 400, "log10_per_second": {"r²SCAN+rVV10": -0.1, "HSE06-D3(BJ)": 0.7, "rev-vdW-DF2": -0.7, "RPBE": -4.5}, "spread_in_decades": 1.4}, {"celsius": 550, "log10_per_second": {"r²SCAN+rVV10": 0.5, "HSE06-D3(BJ)": 1.1, "rev-vdW-DF2": 0.0, "RPBE": -3.1}, "spread_in_decades": 1.1}, {"celsius": 700, "log10_per_second": {"r²SCAN+rVV10": 0.9, "HSE06-D3(BJ)": 1.5, "rev-vdW-DF2": 0.5, "RPBE": -2.2}, "spread_in_decades": 1.0}]}, {"of": "From the path's start over the saddle. The molecule can desorb instead, so this doesn't rank gases by how readily they react.", "rates": [{"celsius": 400, "log10_per_second": {"r²SCAN+rVV10": 5.3, "HSE06-D3(BJ)": 4.8, "rev-vdW-DF2": 5.6, "RPBE": null}, "spread_in_decades": 0.8}, {"celsius": 550, "log10_per_second": {"r²SCAN+rVV10": 6.7, "HSE06-D3(BJ)": 6.2, "rev-vdW-DF2": 6.9, "RPBE": null}, "spread_in_decades": 0.7}, {"celsius": 700, "log10_per_second": {"r²SCAN+rVV10": 7.6, "HSE06-D3(BJ)": 7.3, "rev-vdW-DF2": 7.9, "RPBE": null}, "spread_in_decades": 0.6}]}, {"of": "Backwards from the path's end over the saddle.", "rates": [{"celsius": 400, "log10_per_second": {"r²SCAN+rVV10": 2.8, "HSE06-D3(BJ)": 2.4, "rev-vdW-DF2": 3.1, "RPBE": 3.1}, "spread_in_decades": 0.7}, {"celsius": 550, "log10_per_second": {"r²SCAN+rVV10": 4.6, "HSE06-D3(BJ)": 4.3, "rev-vdW-DF2": 4.9, "RPBE": 4.9}, "spread_in_decades": 0.6}, {"celsius": 700, "log10_per_second": {"r²SCAN+rVV10": 5.9, "HSE06-D3(BJ)": 5.6, "rev-vdW-DF2": 6.1, "RPBE": 6.1}, "spread_in_decades": 0.5}]}]}, "notes": ["HSE06-D3(BJ)'s exact exchange is on VASP's coarser grid (PRECFOCK = Fast). "], "states": {"about": "All of these are r²SCAN+rVV10's, unless a key names another method. An atom's number is its place in the cell, and a bonded neighbour is any atom within about 1.3 times the sum of the covalent radii, which at a saddle can be a mere contact. Energies count from the surface before the step, with any arriving gas far away. An imaginary wavenumber is from DFT's curvature along a direction that the optimiser's model gave, so its size is roughly a lower limit. Stiff vibrations are the harmonic ones above 1300 cm⁻¹, of the atoms around the reacting bonds alone. A slab's gap and edges are those of the whole thin slab at its k-points, surface states and underside included, so they aren't the material's own. Those points omit Γ, so they can overstate even the slab's gap, and serve only to compare states. Where a molecule has no bound empty level, its LUMO is a state of its box. The dipole is the whole cell's, and is positive where its positive end is on top. Bader's charges are from VASP's smooth valence density, in basins that critic2 found, and in tests lay up to 0.23 e from those of our DFT code (about 6% of Si's, and 10% of H's). ", "in_order": [{"state": "the surface before the step", "is": "a minimum", "bonded_neighbours_Å": {"P2": "Ga5 2.31, Ga4 2.31, Ga14 2.37", "Ga5": "P2 2.31, P3 2.31, P17 2.32"}, "bader_charges_e": {"P2": -0.77, "Ga5": 0.8}, "gap_eV": {"r²SCAN+rVV10": 1.87, "HSE06-D3(BJ)": 2.34}, "band_edges_from_the_vacuum_eV": {"r²SCAN+rVV10": {"highest_filled": -5.79, "lowest_empty": -3.92}, "HSE06-D3(BJ)": {"highest_filled": -6.03, "lowest_empty": -3.69}}, "dipole_e_Å": -0.24}, {"state": "the arriving gas", "is": "a molecule of AsH₃", "lengths_Å": {"As73–H74": 1.52}, "stiff_vibrations_per_cm": [2180, 2200, 2201], "bonded_neighbours_Å": {"As73": "H76 1.52, H75 1.52, H74 1.52", "H74": "As73 1.52"}, "bader_charges_e": {"As73": 0.73, "H74": -0.24}, "homo_lumo_gap_eV": {"r²SCAN+rVV10": 6.74, "HSE06-D3(BJ)": 6.83}}, {"state": "the path's start", "is": "a minimum", "energy_eV": -0.72, "lengths_Å": {"As73–Ga5": 2.62, "H74–P2": 3.84, "As73–H74": 1.51}, "stiff_vibrations_per_cm": [2220, 2249, 2269], "bonded_neighbours_Å": {"P2": "Ga4 2.30, Ga5 2.35, Ga14 2.36", "Ga5": "P17 2.34, P3 2.34, P2 2.35, As73 2.62", "As73": "H76 1.50, H75 1.50, H74 1.51, Ga5 2.62", "H74": "As73 1.51"}, "bader_charges_e": {"P2": -0.8, "Ga5": 0.82, "As73": 0.73, "H74": -0.2, "sum over the atoms from the gas": 0.15}, "gap_eV": {"r²SCAN+rVV10": 1.91, "HSE06-D3(BJ)": 2.38}, "dipole_e_Å": 0.16}, {"state": "the saddle", "is": "a saddle", "energy_eV": 0.36, "lengths_Å": {"As73–Ga5": 2.48, "H74–P2": 1.74, "As73–H74": 1.82}, "angles_deg": {"H74–As73–Ga5": 75, "As73–H74–P2": 120}, "imaginary_wavenumber_per_cm": 899, "stiff_vibrations_per_cm": [2150, 2224], "bonded_neighbours_Å": {"P2": "H74 1.74, Ga4 2.31, Ga14 2.37, Ga5 2.40", "Ga5": "P17 2.32, P3 2.34, P2 2.40, As73 2.48", "As73": "H75 1.51, H76 1.52, H74 1.82, Ga5 2.48", "H74": "P2 1.74, As73 1.82"}, "bader_charges_e": {"P2": -0.74, "Ga5": 0.81, "As73": 0.32, "H74": 0.04, "sum over the atoms from the gas": -0.04}, "gap_eV": {"r²SCAN+rVV10": 1.93, "HSE06-D3(BJ)": 2.4}, "dipole_e_Å": -0.03}, {"state": "the path's end", "is": "a minimum", "energy_eV": -1.03, "lengths_Å": {"As73–Ga5": 2.43, "H74–P2": 1.42, "As73–H74": 3.99}, "stiff_vibrations_per_cm": [2163, 2183, 2395], "bonded_neighbours_Å": {"P2": "H74 1.42, Ga4 2.33, Ga14 2.37, Ga5 2.45", "Ga5": "P3 2.35, P17 2.39, P2 2.45, As73 2.43", "As73": "H75 1.52, H76 1.52, Ga5 2.43", "H74": "P2 1.42"}, "bader_charges_e": {"P2": -0.15, "Ga5": 0.79, "As73": 0.26, "H74": -0.42, "sum over the atoms from the gas": -0.62}, "gap_eV": {"r²SCAN+rVV10": 1.9, "HSE06-D3(BJ)": 2.38}, "dipole_e_Å": -0.28}]}, "structures": {"about": "Positions in Å of the reacting groups and the atoms that hold them, with the vacuum along +z. The slab is periodic in its plane, so two bonded atoms may be printed a cell apart. The minima and saddles are r²SCAN+rVV10's.", "the path's start": "P2 3.86 1.15 15.17; P3 7.70 1.12 15.15; Ga4 1.93 2.26 14.57; Ga5 5.78 2.42 14.75; Ga14 3.85 -0.03 13.12; P17 5.77 4.01 13.04; As73 5.98 3.78 16.97; H74 5.50 2.95 18.13; H75 5.28 5.07 17.30; H76 7.35 4.10 17.49", "the saddle": "P2 3.86 1.24 15.01; P3 7.69 1.13 15.15; Ga4 1.86 2.31 14.53; Ga5 5.86 2.55 14.82; Ga14 3.84 -0.12 13.07; P17 5.78 4.04 13.04; As73 5.14 3.07 17.13; H74 4.19 1.58 16.68; H75 4.13 4.19 17.12; H76 6.02 3.53 18.28", "the path's end": "P2 3.88 1.38 14.85; P3 7.70 1.08 15.17; Ga4 1.78 2.33 14.53; Ga5 5.95 2.66 15.10; Ga14 3.86 -0.10 12.99; P17 5.78 3.97 13.12; As73 5.80 3.58 17.35; H74 3.69 0.50 15.94; H75 5.35 4.96 16.90; H76 7.26 3.98 17.32"}, "run_times": ["relaxations with the learned potential PET-MAD and D3(BJ) (72 atoms): 32 s on 8 vCPUs (AMD EPYC).", "search for the step's paths with the learned potential PET-MAD and D3(BJ) (76 atoms): 1,930 s on 16 vCPUs (AMD EPYC).", "r²SCAN+rVV10 relaxation in VASP, with the learned potential PET-MAD choosing the steps, 4 runs (72 to 76 atoms): 681 to 1,217 s each on 32 vCPUs (AMD EPYC, Intel Xeon).", "r²SCAN+rVV10 single point in VASP, after a rough start in RPBE, 7 runs (72 to 76 atoms): 320 to 700 s each on 32 vCPUs (AMD EPYC, Intel Xeon).", "r²SCAN+rVV10 relaxation of a molecule in VASP, with the learned potential PET-MAD choosing the steps (4 atoms): 108 s on 8 vCPUs (AMD EPYC).", "r²SCAN+rVV10 single point of a molecule in VASP, after a rough start in RPBE (4 atoms): 115 s on 8 vCPUs (AMD EPYC).", "r²SCAN+rVV10 search for saddles and their ends in VASP, with the learned potential PET-MAD choosing the steps (76 atoms): 9,760 s on 32 vCPUs (Intel Xeon).", "rev-vdW-DF2 single point of a molecule in VASP, after a rough start in RPBE (4 atoms): 38 s on 8 vCPUs (Intel Xeon).", "RPBE single point of a molecule in VASP, after a rough start in RPBE (4 atoms): 15 s on 8 vCPUs (Intel Xeon).", "HSE06-D3(BJ) single point of a molecule in VASP, after a rough start in RPBE (4 atoms): 21 s on 8 vCPUs (Intel Xeon).", "rev-vdW-DF2 single point in VASP, after a rough start in RPBE, 4 runs (72 to 76 atoms): 247 to 932 s each on 32 vCPUs (AMD EPYC, Intel Xeon).", "RPBE single point in VASP, after a rough start in RPBE, 4 runs (72 to 76 atoms): 173 to 647 s each on 32 vCPUs (AMD EPYC, Intel Xeon).", "HSE06-D3(BJ) single point in VASP, after a rough start in RPBE, 4 runs (72 to 76 atoms): 1,901 to 2,447 s each on 32 vCPUs (AMD EPYC).", "r²SCAN+rVV10 force constants by finite differences in VASP, 4 runs (72 to 76 atoms): 8,545 to 11,833 s each on 32 vCPUs (AMD EPYC, Intel Xeon).", "r²SCAN+rVV10 force constants by finite differences in VASP (4 atoms): 520 s on 8 vCPUs (Intel Xeon)."]}